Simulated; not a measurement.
{"formula": "PaHSeI", "space_group": "R3m", "property": "magnetic ground state among collinear orders", "method": {"name": "r²SCAN+rVV10", "program": "dft", "known_error": "On compounds of Ce, Yb and the actinides in our tests, it told rightly whether a magnet has a net moment or is an antiferromagnet in 29 of 41, and gave moments to 30 of 43 that have no magnetic order. Its competing phases and elements may have used any of our builds. Put on one zero, their energies agreed within 0.13 meV per atom in nine of ten, but about one magnetic run in fifty ended in another state."}, "notes": ["The moments are spins alone, and a site's is that within a sphere whose radius is about 0.4 of its atom's shortest bond.", "The values with spin–orbit coupling rest on a further run, with no atom moved and the spins started along c. All the others leave it out.", "The polarisation is averaged over about 0.1 eV.", "Few compounds of Pa have been made, so a missing competing phase is likelier than usual.", "A partly filled 5f shell has several states in r²SCAN, and a calculation can end in one that is up to 0.1 eV per atom above the lowest, with another gap and another ranking of the magnetic orders.", "The moments on protactinium are the spins alone, without the orbital moment, which opposes the spin and is usually as large or larger. The real moments on protactinium, and their order, may be quite different, or they may vanish.", "r²SCAN+rVV10 can give a metal moments that are too large, or that the real one lacks, and can choose the wrong order."], "caution": "Some of these results are doubtful; see the notes after them.", "structure": {"cell": {"a": 3.983, "c": 21.541}, "sites": [["Pa", "3a", 0, 0, 0], ["H", "3a", 0, 0, 0.341], ["Se", "3a", 0, 0, 0.588], ["I", "3a", 0, 0, 0.7703]], "relaxed_in": "r²SCAN+rVV10", "starting_structure": "a calculated one from the Alexandria database"}, "values": {"magnetic_order": "ferromagnetic", "kind_of_order_is_decided_in_this_method": false, "net_moment_μB_per_formula_unit": 1.0, "magnetisation_T": 0.12, "site_moments_μB": {"Pa": 0.75, "Se": -0.03}, "spin_polarisation_at_fermi_level_percent": 100, "whole_band_gap_of_the_insulating_spin_eV": 2.62, "with_spin_orbit": {"sizes_of_spin_moments_μB": {"Pa": 0.69}, "net_spin_moment_μB_per_formula_unit": 0.94}, "without_it_on_the_same_k_points": {"sizes_of_spin_moments_μB": {"Pa": 0.75}, "net_spin_moment_μB_per_formula_unit": 1.0}, "list_of_orders": [{"order": "parallel spins", "energy_meV_per_magnetic_atom": 0}, {"order": "spins opposed in none of the Pa–Pa pairs at 3.98 Å, none at 6.90 Å and all at 7.54 Å", "energy_meV_per_magnetic_atom": 1.0}, {"order": "spins opposed in 2/3 of the Pa–Pa pairs at 3.98 Å, 1/3 at 6.90 Å and 1/3 at 7.54 Å", "energy_meV_per_magnetic_atom": 12.4}, {"order": "spins opposed in 1/3 of the Pa–Pa pairs at 3.98 Å, 2/3 at 6.90 Å and 1/6 at 7.54 Å", "energy_meV_per_magnetic_atom": 15.7}]}, "ground_state": {"method": "r²SCAN+rVV10", "program": "dft", "energy_above_hull_meV_per_atom": 0}, "notes_on_the_results": {"notes": ["By their coarse meshes of k-points, the list's energies can be several meV off.", "The magnetic order is undecided, since the lowest states are too close to rank with confidence. One of them has opposed spins and no net moment, and the values are for another.", "This is the lowest state found from 11 collinear starts. The list's distances and energies, per Pa, are from rougher runs with fewer k-points, on the structure relaxed from parallel spins. With the two compared states relaxed and with the full k-points, the best other state lies 1.0 meV per Pa higher. The list leaves out further states, from +19.6 up.", "It is a half-metal, with its gap in the minority spin. r²SCAN puts the filled 5f levels of protactinium too high and the empty ones too low, which can close a gap, and then makes its magnetic order and spin polarisation unreliable.", "Spin–orbit coupling takes the ground state's density of states at the Fermi level from 0.47 to 0.60 per eV per atom."]}}